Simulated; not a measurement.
{"formula": "SrPtV2O8", "space_group": "P-3m1", "property": "spin–orbit splittings at the band edges", "method": {"name": "r²SCAN with spin–orbit coupling", "program": "dft", "known_error": "In our tests on 11 semiconductors with no atom heavier than tellurium, r²SCAN's split-off energies were typically 5% under the measured ones (in Carrier and Wei, arXiv:cond-mat/0403409), while its gaps are usually too narrow, and its spin splittings have had only one test against measurement (Sakano et al., arXiv:1205.3005)."}, "notes": ["The bands, and so the gap, were made self-consistent with spin–orbit coupling, with no atom moved.", "The crystal has an inversion, which with time reversal keeps every level twofold, so no band's spins are split.", "Coordinates of k are in the reciprocal axes of the conventional cell.", "The remaining notes are on the crystal's structure and ground state.", "In our tests on thirteen oxides of pentavalent V, the gap in r²SCAN was from 13% narrower than the measured one to 30% wider, and more often wider."], "structure": {"cell": {"a": 5.497, "c": 6.803}, "sites": [["Sr", "1a", 0, 0, 0], ["Pt", "1b", 0, 0, 0.5], ["V", "2d", "1/3", "2/3", 0.2453], ["O", "2d", "1/3", "2/3", 0.005], ["O", "6i", 0.1587, 0.8413, 0.3152]], "relaxed_in": "r²SCAN", "starting_structure": "a calculated one from the Alexandria database"}, "values": {"r²SCAN_gap_without_the_coupling_eV": 2.18, "r²SCAN_gap_with_the_coupling_eV": 2.13, "valence_top_at": "L", "conduction_bottom_at": "near k = (0.21, 0.21, 0)", "valence_spin_splitting_meV": 0, "valence_spin_splitting_coefficient_α_eV_Å": 0, "conduction_spin_splitting_meV": 0, "conduction_spin_splitting_coefficient_α_eV_Å": 0}, "ground_state": {"method": "r²SCAN", "program": "dft", "energy_above_hull_meV_per_atom": 51, "magnetic_order": "none"}, "notes_on_the_results": {"notes": ["Without the coupling, neither edge is a threefold level that lies clear of the other bands, so no split-off energy is given."]}, "run_times": {"this_property": ["r²SCAN+SOC single point with band energies (12 atoms, 72 k-points, with a search for the band edges over many further k-points): 9 s on 16 vCPUs (AMD EPYC)."]}}